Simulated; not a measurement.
{"formula": "Cs3NaTc2O8", "space_group": "C2/m", "property": "refractive index and optical absorption", "method": {"name": "r²SCAN by independent particles, moved to HSE06's gap, without excitons, local fields, phonons or spin–orbit coupling", "program": "dft", "known_error": "We have no test on magnets, and in our tests on 54 other crystals with direct gaps over 1.2 eV, it missed the refractive index measured below the gap by 3% on average."}, "notes": ["The onsets share the error of HSE06's gap. In our one test on a magnet of a 4d or 5d metal HSE06's gap was about 2 eV wider than the measured one, and in 44 magnetic insulators of 3d metals it missed by 0.7 eV on average.", "Coordinates of k are in the reciprocal axes of the conventional cell.", "The remaining notes are on the crystal's structure and ground state.", "r²SCAN can choose the wrong magnetic order, or give one to a crystal that really has none."], "caution": "Some of these results are doubtful; see the notes after them.", "values": {"refractive_index_at_long_wavelengths": 1.85, "electronic_permittivity": 3.44, "refractive_index_at_589_nm": 1.7, "refractive_index_at_589_nm_by_polarisation": {"nearly perpendicular to the bc plane": 1.5, "along b": 1.65, "at 4° from c": 1.94}, "birefringence_at_long_wavelengths": 0.042, "birefringence_at_589_nm": 0.433, "abbe_number": null, "onset_of_direct_absorption_at_1_per_μm_eV": 1.86, "onset_above_band_gap_eV": 0.03, "onset_of_direct_absorption_at_10_per_μm_eV": 1.88, "direct_absorption_at_589_nm_per_μm": 0.71, "efficiency_of_an_ideal_solar_cell_0.5_μm_thick_by_direct_absorption_percent": 13.4}, "structure": {"cell": {"a": 10.917, "b": 6.284, "c": 8.249, "beta": 91.29}, "sites": [["Cs", "2a", 0, 0, 0], ["Cs", "4i", 0.3369, 0, 0.6675], ["Na", "2c", 0, 0, 0.5], ["Tc", "4i", 0.332, 0, 0.2334], ["O", "4i", 0.1833, 0, 0.3162], ["O", "4i", 0.3434, 0, 0.0227], ["O", "8j", 0.0961, 0.2646, 0.6912]], "relaxed_in": "r²SCAN", "starting_structure": "a calculated one from the Alexandria database"}, "ground_state": {"method": "r²SCAN", "program": "dft", "energy_above_hull_meV_per_atom": 14, "magnetic_order": "antiferromagnetic"}, "notes_on_the_results": {"notes": ["Every transition is moved up by 1.42 eV, which makes the least direct gap 1.86 eV, as in HSE06. The band gap in HSE06 is 1.83 eV, and without phonons nothing is absorbed between the two.", "The transition across r²SCAN's least direct gap, at a point near k = (0, 0.44, 0.49), is weak: its Kane energy 2|p|²/m is 0.01 eV, as a mean over polarisations. No transition at that point up to 3.0 eV higher has a mean Kane energy of 1 eV. But absorption is strong just above that gap, so the transition across the least direct gap doesn't describe the edge.", "Some polarisation reaches 1 per μm at 1.86 eV, and each has done so by 2.23 eV. But they don't all reach it at once until 2.88 eV.", "Up to 9 eV, the mean ε₂, smoothed by 0.1 eV, has 7 peaks, of which the lowest in energy and the most prominent are 0.36 at 2.9 eV, 3.6 at 5.6 eV, 4.0 at 6.2 eV and 3.9 at 7.9 eV.", "Light of 589 nm lies above the direct gap, so the index there is the real part of a complex one, which we haven't tested and which can change fast with the wavelength. The mean index doesn't rise from 656 nm to 486, where it is 2.06 and 1.84, so it has no Abbe number.", "Sunlight (AM1.5G) offers 18.7 mA/cm² above the band gap of 1.83 eV, of which a film 500 nm thick on a mirror, with no reflection at its front, absorbs 9.6. With only the radiative loss of a perfect absorber with that gap, a film's efficiency would be 13.4%. That is as uncertain as the absorption near the edge.", "The shift exceeds the gap that it corrects, so the strength of the absorption near the edge is uncertain. Where that absorption is strong, the index is uncertain too, even at long wavelengths. In a magnet one shift for all transitions is crude, and those within an ion's own shell, which colour many such crystals, are missing.", "HSE06 can hold up moments and open a false gap in a compound of a 4d or 5d metal that is really a metal, as many ruthenates and molybdates are.", "The remaining notes are on the crystal's structure and ground state.", "The crystal's relaxation began in space group P-3m1 with 14 atoms in the primitive cell, and didn't keep that symmetry.", "Without a U, the gap in r²SCAN of a compound with moments on an open d shell can be several times too narrow."]}, "run_times": {"this_property": ["HSE06 single point with band energies (14 atoms, 36 k-points, bands at 5 k-points, spin-polarised): 1.9 min on 16 vCPUs (Intel Xeon).", "r²SCAN single point with independent-particle optics (14 atoms, 144 k-points, 72-point k-mesh for the optics, 122 bands, k·p interpolation between the k-points, spin-polarised): 2.2 min on 16 vCPUs (AMD EPYC).", "r²SCAN single point with independent-particle optics (14 atoms, 144 k-points, 1 k-point for the optics, 28 empty bands, spin-polarised): 66 s on 16 vCPUs (Intel Xeon).", "Together these used 84 vCPU-minutes."]}}